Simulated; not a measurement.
{"formula": "BiGaO3", "space_group": "Pcca", "property": "spin–orbit splittings at the band edges", "method": {"name": "r²SCAN with spin–orbit coupling", "program": "dft", "known_error": "In our tests on 11 semiconductors with no atom heavier than tellurium, r²SCAN's split-off energies were typically 5% under the measured ones (in Carrier and Wei, arXiv:cond-mat/0403409), while its gaps are usually too narrow, and its spin splittings have had only one test against measurement (Sakano et al., arXiv:1205.3005)."}, "notes": ["The bands, and so the gap, were made self-consistent with spin–orbit coupling, with no atom moved.", "The crystal has an inversion, which with time reversal keeps every level twofold, so no band's spins are split.", "Coordinates of k are in the reciprocal axes of the conventional cell.", "The remaining notes are on the crystal's structure and ground state.", "The measured crystal that matches it was made under high pressure, and may be only metastable at normal pressure.", "With spin–orbit coupling a gap in r²SCAN is usually too narrow, so it needn't be nearer the real one than the gap without."], "caution": "The crystal's structure or ground state is in some doubt; see the notes after the results.", "values": {"r²SCAN_gap_without_the_coupling_eV": 2.4, "r²SCAN_gap_with_the_coupling_eV": 2.21, "valence_top_at": "near k = (0.31, 0, 0)", "conduction_bottom_at": "zone-boundary point k = (0, 0.5, 0)", "valence_spin_splitting_meV": 0, "valence_spin_splitting_coefficient_α_eV_Å": 0, "conduction_spin_splitting_meV": 0, "conduction_spin_splitting_coefficient_α_eV_Å": 0}, "structure": {"cell": {"a": 5.432, "b": 5.141, "c": 9.967}, "sites": [["Bi", "4d", 0.25, 0, 0.1106], ["Ga", "4e", 0.25, 0.5, 0.3574], ["O", "4c", 0, 0.3625, 0.25], ["O", "8f", 0.0972, 0.2311, 0.9479]], "relaxed_in": "r²SCAN", "starting_structure": "a measured one from the Crystallography Open Database"}, "ground_state": {"method": "r²SCAN", "program": "dft", "energy_above_hull_meV_per_atom": 16, "magnetic_order": "none"}, "notes_on_the_results": {"notes": ["Without the coupling, neither edge is a threefold level that lies clear of the other bands, so no split-off energy is given.", "The remaining notes are on the crystal's structure and ground state.", "Only estimates put some other structures of this formula higher, so one may still be lower. They rest partly on a stored DFT result in the DFT code's r²SCAN+rVV10, shifted by a fit to the scale of the DFT code's r²SCAN, and partly on a structure that a learned potential relaxed, and DFT didn't.", "Without spin–orbit coupling, a wide gap in r²SCAN of an oxide of Bi is typically within about 10% of the measured edge of absorption."]}, "run_times": {"this_property": ["r²SCAN+SOC single point with band energies (20 atoms, 36 k-points, with a search for the band edges): 4.2 min on 16 vCPUs (AMD EPYC)."]}}